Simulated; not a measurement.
{"title": "Selective deposition: TiI₄ [titanium tetraiodide] on a layer of the inhibitor SiMe₃(NMe₂) [(dimethylamino)trimethylsilane] on amorphous SiO₂ with 4.1 OH per nm²", "layer": {"each_molecule_binds_by": "SiMe₃(NMe₂) + H* → SiC₃H₉* + C₂H₇N", "molecules_in_the_full_cell": 4, "molecules_per_nm2": 2.8, "note": "The layer is taken as given here, whether or not it would form and last at a process's temperature."}, "notation": "A star marks what is bound to the surface, and an inhibitor's group is written as its formula in square brackets.", "series": [{"series": "Selective deposition: TiI₄ [titanium tetraiodide] on a layer of SiMe₃(NMe₂) [(dimethylamino)trimethylsilane] on each surface", "what_changes": "the surface"}, {"series": "Selective deposition: each precursor on a layer of SiMe₃(NMe₂) [(dimethylamino)trimethylsilane] on amorphous SiO₂ with 4.1 OH per nm²", "what_changes": "the precursor"}, {"series": "Selective deposition: TiI₄ [titanium tetraiodide] on a layer of each inhibitor on amorphous SiO₂ with 4.1 OH per nm²", "what_changes": "the inhibitor"}], "method": {"slab": "The slab was cut from a glass that the learned potential PET-MAD-S 1.6 quenched from the melt, and that r²SCAN+rVV10 relaxed to zero stress. Its lower part is held, and the cut bonds there are capped with H or OH. That potential chose which silanols to condense, and annealed the top, and r²SCAN+rVV10 then chose among several forms. Learned potentials proposed the layer's packing. For this record DFT relaxed all but the 34 held atoms of the slab's 149 (Si₃₃C₁₂H₄₄O₆₀), in a periodic cell of 12.05 by 12.04 Å at 91° (1.45 nm²) that is 32.5 Å high. Those atoms and that height are the full layer's.", "dft": "Plane-wave PAW DFT, with a cutoff of 540 eV (around which the plane waves fade out), the Γ point alone, Gaussian smearing of 0.01 eV and a dipole correction. Each gas is one molecule in a box, at the same cutoff. Structures were converged on r²SCAN+rVV10's own forces, to 0.05 eV/Å, or at worst 0.1, unless a doubt says otherwise, by our optimiser, in which a learned potential only chooses the next point. Each energy is then a single point with a search for lower electronic states, magnetic ones included. The values in HSE06-D3(BJ), optB88-vdW, rev-vdW-DF2 and ωB97M-V are such single points on r²SCAN+rVV10's structures, and not those methods' own minima or saddles.", "search": "The structures were proposed by the potential PET-MAD (PET-MAD-S 1.6, learned from r²SCAN without spin), with D3(BJ) added. For binding, the whole precursor was dropped on the layer from up to 32 starts, and the lowest were briefly annealed with the layer. A reaction's own start counts as bound too, unless the potential's way in to it has a hump that would hinder it. A lower start behind such a hump is noted, or listed as a reaction if it binds by over 1.8 eV. Each search's energies count from the lowest, in DFT, of a few forms of the layer alone, among them any lower one that it had itself made. These reactions were searched, unless a note says otherwise: the sort that is fastest on the clean face and up to two others, at the roomiest places that the layer leaves, and the likeliest of a few sorts of attack on the inhibitor. For each, the precursor was lowered into the layer from up to 32 starts, held with its bonds half made, and annealed. The lowest structures were climbed to saddles, or scanned along those bonds. Where the top was low, the precursor was also drawn back out by stages, to look for a higher point on its way in. DFT then converged the best path's top and its products, but didn't follow the path between them. A saddle has a negative curvature in DFT along the reacting bonds, and may have soft unstable motions besides. Where none was reached, the top is a structure that springs held, without the springs' energy, which can lie above or below the true saddle. Where the way in has a top too, the values are for the one whose free energy at 500 K is estimated to be higher, and each rate takes whichever is higher by its own method and temperature. A second learned potential also annealed some of the best structures, and its structure is used where DFT found that clearly lower. A lower pose or path, or another reaction altogether, may exist.", "states": "All of these are r²SCAN+rVV10's, unless a key names another method. An atom's number is its place in the cell, and a bonded neighbour is any atom within about 1.3 times the sum of the covalent radii, which at a saddle can be a mere contact. Energies count from the surface before the step, with any arriving gas far away. A slab's gap and edges are those of the whole thin slab at its k-points, surface states and underside included, so they aren't the material's own. The dipole is the whole cell's, and is positive where its positive end is on top. The room above a site is the mean distance to the inhibitors' nearest heavy atom from points 1.5, 3 and 4.5 Å above it, each counted up to 6 Å. Positions are those of the precursor and the atoms that hold it, with the vacuum along +z.", "rates": "Rates are by transition-state theory, from each named method's energies on r²SCAN+rVV10's structures, with a value for each temperature. The spread is the range of the methods' logarithms. rev-vdW-DF2 and optB88-vdW are close kin, so their agreement shows little. Gases are ideal, with their translation, rigid rotation, symmetry number and spin. Calculated vibrations are r²SCAN+rVV10's harmonic ones, of the whole molecule and of the surface's light atoms that it engages. A small imaginary one counts as real, and any under 50 cm⁻¹ is raised to that. Vibrations from the clean face are r²SCAN+rVV10's harmonic ones for the same sort of state without the inhibitor, so they leave out any entropy that crowding takes. Estimated vibrations come from a rule of ours, which turns a gas's rigid motions into soft vibrations and is fitted to calculated ones, so their prefactors are only typical ones. On 919 calculated states, most of them outside that fit, it misses the free energy's thermal part by 12% on average (about 13-fold in a rate at 280 °C), and by far more with bulky ligands, so it's shifted to match a like calculated state where there is one. Every site is taken to cover 0.2 nm², to match the calculated one, to ignore its neighbours and to trap each molecule that strikes it while it's empty. Desorption follows from that by detailed balance. “At once” marks a constant over kT/h, about 10¹³ s⁻¹, where this theory fails and no spread is given. A reaction's rate is how fast an unreacted site is converted for good, if that were its only reaction. A product can fall back until its by-product leaves, or until a further step uses it up, which is assumed to take a second. Only the time that a site spends unreacted is counted, so a rate can exceed that step's. The rate includes the wait for a molecule, so it can't exceed the collisions, and methods that all reach that limit may still differ on the barrier. Tunnelling, other conformers and a weakly bound molecule's free gliding are left out, so the spread isn't the whole error. These are single steps on an ideal face, and not rates of growth."}, "known_errors": ["This method's transition states missed our check against measurements: r²SCAN+rVV10 put 18 of 19, mostly of small molecules on silicon and metals, lower against the gas than experiments do, and was off by 0.38 eV on average (76% of their mean size, or 3.7 decades in a rate at 250 °C), and rev-vdW-DF2 by 0.30 eV (59%). A second check judged r²SCAN+rVV10's mean errors by pass marks that we fixed beforehand. Its measurements are mostly of small molecules, and its desorptions mostly of weakly bound ones, near 200 K. The 55 free-energy barriers to desorption from metals were 22% off, mostly too high, which passes, but is no better than guessing one value for all (rev-vdW-DF2 was 30% off, mostly too low, and misses). Without Au and Ag r²SCAN+rVV10's error is 32%, which would miss. The 31 on bare oxides and graphite were 18% off, which passes (rev-vdW-DF2 was 29% off, and misses). The 20 prefactors of desorption were 1.5 decades off, mostly too high, which only just passes, but is no better than guessing one value for all. The 16 free-energy barriers to a first reaction on metals were 26% off, mostly too low, which misses (rev-vdW-DF2 was 26% off, mostly too low, and misses). The 14 free-energy barriers to a layer's decomposition on metals were 51% off, mostly too high, which misses, and is no better than guessing one value for all (rev-vdW-DF2 was 50% off, and misses). The worst was four times too high, in a perfect layer that left its fragments no free site, and 3 more layers gave no value. The 10 chances that a precursor reacts at a collision were 4.2 decades off, too high in 8, which misses, and is no better than guessing one value for all (rev-vdW-DF2 was 4.0 decades off, too high in 8, and misses). About half of those references are our estimates from the dose that saturates a face, whereas the calculation is for its best site. The 12 chances that H₂ or CH₄ reacts at a collision with a metal were 1.6 decades off, too high in 12, which passes (rev-vdW-DF2 was 1.0 decades off, too high in 10, and passes). The 43 full layers' densities were 27% off, which misses. On metals the outcome was right for 42 of 43 molecules that react on heating, and 18 of 27 that leave whole, which misses. Another 5 of its slowest cases hadn't ended. No rate was checked for a precursor of Mo, Ru or Hf, on a native oxide, or for any precursor on a layer.", "The layer is one packing in a small periodic cell, on an ideal slab, and a missing molecule repeats in every cell. A real layer has a range of gaps, and boundaries and dirt, and can spread aside to make room. A co-reactant can also change it, as by hydrolysing a silane's remaining ligands. So these numbers don't say whether a real film grows. No barrier in a layer has been checked against a measurement.", "Forty cases on layers were searched again, from another seed and with twice the effort. In r²SCAN+rVV10, 76 bound states moved by 0.06 eV on average (5% of the binding), and three were lower by 0.2 to 0.9 eV. 126 reactions' tops moved by 0.15 eV (13% of their mean distance from the gas's level): 12 were lower by 0.2 to 1.3 eV, and 14 higher by 0.2 to 1.0. So the fastest rate at 250 °C moved over a hundredfold on 17 of 75 faces. Both searches share their potentials and their rules for sites, and can miss the same path.", "Outside the rates, energies are electronic ones, extrapolated to no smearing, with no zero-point, thermal or entropy terms and no spin–orbit coupling. They hold for this slab and coverage, and the slab's size wasn't varied for this case.", "These are calculated steps on ideal slabs, and no forecast of whether or where a film grows, even where the methods agree. A rule that we built on such steps called 22 of 50 published cases of selective deposition rightly (44%), where always saying “no selectivity” gets 25.", "The SiO₂ slab isn't in its lowest form. The values here count from the slab as it was prepared, unless they say otherwise."], "doubts": ["This is one patch of 1.5 nm² of one glass, whose sites differ from each other and from other patches'. It has strained small rings, and hollows about 5 Å deep."], "on_the_full_layer": {"the_layer_alone": {"room_above_the_roomiest_site_Å": 3.2, "gap_eV": {"r²SCAN+rVV10": 5.7, "HSE06-D3(BJ)": 6.59}, "band_edges_from_the_vacuum_eV": {"r²SCAN+rVV10": {"highest_filled": -6.93, "lowest_empty": -1.22}, "HSE06-D3(BJ)": {"highest_filled": -7.57, "lowest_empty": -0.97}}, "dipole_e_Å": 0.06}, "binding": {"value": {"quantity": "adsorption energy of the whole precursor, which is negative where it binds", "eV": {"r²SCAN+rVV10": -0.47, "HSE06-D3(BJ)": -0.7, "optB88-vdW": -0.64, "rev-vdW-DF2": -0.42, "ωB97M-V": -0.56}, "agreement": "The slab's 5 methods with dispersion agree on the sign, and span 0.28 eV, or 60% of r²SCAN+rVV10's value."}, "held_by": "no bond or hydrogen bond, going by distances", "shortest_distances_Å": {"its I to an inhibitor's H": 3.2}, "height_of_its_Ti_above_the_undisturbed_layer's_highest_heavy_atom_Å": 2.5, "bader_charge_of_the_bound_molecule_e": 0.03}, "reactions": [{"sort": "exchange of its I with the face's O–H", "equation": "O–H* + TiI₄ → O–TiI₃* + HI"}, {"sort": "an attack across the Si–O bond that anchors the inhibitor", "equation": "O–[C₃H₉Si]* + TiI₄ → O–TiI₃* + [C₃H₉Si]I"}], "rates": {"celsius": [250, 400, 550], "gas_pressure_Pa": 10, "log10_collisions_with_a_site_per_second": [4.0, 3.9, 3.9], "the_whole_molecule": {"vibrations": "estimated", "entropy_of_adsorption_J_per_mol_K_at_400_C_and_1_bar": -185, "desorption": {"log10_rate_constant_per_second": {"r²SCAN+rVV10": ["at once", "at once", "at once"], "rev-vdW-DF2": ["at once", "at once", "at once"], "optB88-vdW": [12.6, "at once", "at once"], "HSE06-D3(BJ)": [12.0, "at once", "at once"], "ωB97M-V": ["at once", "at once", "at once"]}}, "log10_share_of_sites_taken_if_it_did_not_react": {"r²SCAN+rVV10": [-10.2, -11.0, -11.5], "rev-vdW-DF2": [-10.7, -11.4, -11.8], "optB88-vdW": [-8.6, -9.7, -10.4], "HSE06-D3(BJ)": [-8.0, -9.3, -10.0], "ωB97M-V": [-9.4, -10.4, -10.9], "spread": [2.7, 2.1, 1.8]}}, "reactions": [{"equation": "O–H* + TiI₄ → O–TiI₃* + HI"}, {"equation": "O–[C₃H₉Si]* + TiI₄ → O–TiI₃* + [C₃H₉Si]I, where the inhibitor's group is in square brackets", "vibrations": "estimated", "over_its_transition_state_from_the_bound_molecule": {"log10_prefactor_per_second_at_400_C": 11.7, "log10_rate_constant_per_second": {"r²SCAN+rVV10": [-11.3, -6.2, -2.9], "rev-vdW-DF2": [-11.7, -6.5, -3.2], "optB88-vdW": [-10.6, -5.6, -2.5], "HSE06-D3(BJ)": [-10.1, -5.2, -2.2], "ωB97M-V": [-8.8, -4.2, -1.3], "spread": [2.9, 2.3, 1.9]}}, "log10_rate_per_site_per_second_if_it_were_the_only_reaction": {"r²SCAN+rVV10": [-21.5, -17.2, -14.4], "rev-vdW-DF2": [-22.4, -17.9, -14.9], "optB88-vdW": [-19.1, -15.3, -12.9], "HSE06-D3(BJ)": [-18.0, -14.5, -12.2], "ωB97M-V": [-18.1, -14.6, -12.3], "spread": [4.4, 3.4, 2.7]}}]}}, "on_the_layer_with_one_molecule_missing": {"the_layer_alone": {"room_above_the_roomiest_site_Å": 4.3, "gap_eV": {"r²SCAN+rVV10": 5.64, "HSE06-D3(BJ)": 6.53}, "band_edges_from_the_vacuum_eV": {"r²SCAN+rVV10": {"highest_filled": -7.07, "lowest_empty": -1.43}, "HSE06-D3(BJ)": {"highest_filled": -7.71, "lowest_empty": -1.18}}, "dipole_e_Å": -0.1}, "binding": {"value": {"quantity": "adsorption energy of the whole precursor, which is negative where it binds", "eV": {"r²SCAN+rVV10": -0.56, "HSE06-D3(BJ)": -0.82, "optB88-vdW": -0.77, "rev-vdW-DF2": -0.51, "ωB97M-V": -0.66}, "agreement": "The slab's 5 methods with dispersion agree on the sign, and span 0.31 eV, or 55% of r²SCAN+rVV10's value."}, "held_by": "no bond or hydrogen bond, going by distances", "shortest_distances_Å": {"its I to the face's Si": 3.94}, "height_of_its_Ti_above_the_undisturbed_layer's_highest_heavy_atom_Å": 1.5, "bader_charge_of_the_bound_molecule_e": 0.05}, "reactions": [{"sort": "exchange of its I with the face's O–H", "equation": "O–H* + TiI₄ → O–TiI₃* + HI", "outcome": "DFT converged a saddle, which in the learned potential leads from the whole precursor to the products. On the way in between the inhibitors, the potential found no hump that lay above both its own top of the reaction and a level 1.1 eV under the gas.", "values": [{"quantity": "energy of the saddle, from the layer and the gas apart", "eV": {"r²SCAN+rVV10": 0.34, "HSE06-D3(BJ)": 0.07, "optB88-vdW": 0.16, "rev-vdW-DF2": 0.49, "ωB97M-V": 0.21}, "agreement": "The slab's 5 methods with dispersion agree on the sign, and span 0.42 eV, or 124% of r²SCAN+rVV10's value."}, {"quantity": "barrier, from the bound precursor to the saddle", "eV": {"r²SCAN+rVV10": 0.9, "HSE06-D3(BJ)": 0.89, "optB88-vdW": 0.93, "rev-vdW-DF2": 1.0, "ωB97M-V": 0.88}, "agreement": "The slab's 5 methods with dispersion span 0.12 eV, or 13% of r²SCAN+rVV10's value."}, {"quantity": "that top less the same reaction's on the clean face, each from its own reactants apart, in its own cell and at its own best site, which needn't be the same one", "eV": {"r²SCAN+rVV10": 0.69, "HSE06-D3(BJ)": 0.7, "optB88-vdW": 0.67, "rev-vdW-DF2": 0.77, "ωB97M-V": 0.51}, "agreement": "The slab's 5 methods with dispersion agree on the sign, and span 0.26 eV, or 38% of r²SCAN+rVV10's value."}, {"quantity": "reaction energy with all the products on the surface, from the layer and the gas apart", "eV": {"r²SCAN+rVV10": 0.03, "HSE06-D3(BJ)": -0.31, "optB88-vdW": -0.19, "rev-vdW-DF2": 0.17, "ωB97M-V": -0.32}, "agreement": "The slab's 5 methods with dispersion disagree on the sign, and span 0.49 eV."}, {"quantity": "reaction energy with its last product in the gas, from the layer and the gas apart", "eV": {"r²SCAN+rVV10": 0.19, "HSE06-D3(BJ)": -0.04, "optB88-vdW": 0.01, "rev-vdW-DF2": 0.25, "ωB97M-V": -0.09}, "agreement": "The slab's 5 methods with dispersion disagree on the sign, and span 0.34 eV, or 179% of r²SCAN+rVV10's value."}], "states": [{"state": "the reaction's top", "energy_eV": 0.34, "lengths_Å": {"H98–I140": 1.88, "Ti138–O97": 1.98, "O97–H98": 1.26, "Ti138–I140": 3.89}, "height_of_its_Ti_above_the_undisturbed_layer's_highest_heavy_atom_Å": -0.7, "bonded_neighbours_Å": {"O97": "H98 1.26, Si79 1.66, Ti138 1.98", "H98": "O97 1.26, I140 1.88", "Ti138": "O97 1.98, O80 2.38, I142 2.54, I139 2.54, I141 2.57", "I140": "H98 1.88"}, "bader_charges_e": {"O97": -1.42, "H98": 0.39, "Ti138": 1.83, "I140": -0.45}, "gap_eV": {"r²SCAN+rVV10": 1.56, "HSE06-D3(BJ)": 2.36}, "dipole_e_Å": -0.39}, {"state": "the products on the surface", "energy_eV": 0.03, "lengths_Å": {"H98–I140": 1.62, "Ti138–O97": 1.81, "O97–H98": 4.49, "Ti138–I140": 3.97}, "height_of_its_Ti_above_the_undisturbed_layer's_highest_heavy_atom_Å": -0.5, "bonded_neighbours_Å": {"O97": "Si79 1.64, Ti138 1.81", "H98": "I140 1.62", "Ti138": "O97 1.81, I139 2.54, I141 2.57, I142 2.58", "I140": "H98 1.62"}, "bader_charges_e": {"O97": -1.39, "H98": -0.05, "Ti138": 1.86, "I140": 0.06}, "gap_eV": {"r²SCAN+rVV10": 2.48, "HSE06-D3(BJ)": 3.23}, "dipole_e_Å": -0.11}, {"state": "the surface without what leaves", "energy_eV": 0.19, "lengths_Å": {"Ti138–O97": 1.79}, "height_of_its_Ti_above_the_undisturbed_layer's_highest_heavy_atom_Å": -0.1, "bonded_neighbours_Å": {"O97": "Si79 1.65, Ti138 1.79", "Ti138": "O97 1.79, I139 2.55, I142 2.57, I141 2.58"}, "bader_charges_e": {"O97": -1.37, "Ti138": 1.86}, "gap_eV": {"r²SCAN+rVV10": 2.55, "HSE06-D3(BJ)": 3.31}, "dipole_e_Å": -0.06}], "positions_Å": {"the reaction's top": "Si79 11.31 6.58 15.03; O80 12.29 7.85 15.51; O97 11.57 5.75 16.44; H98 10.57 5.68 17.20; Ti138 12.90 6.75 17.52; I139 15.34 6.98 16.81; I140 9.20 5.98 18.45; I141 13.24 5.03 19.40; I142 12.43 8.87 18.84"}}, {"sort": "an attack across the Si–O bond that anchors the inhibitor", "equation": "O–[C₃H₉Si]* + TiI₄ → O–TiI₃* + [C₃H₉Si]I"}], "rates": {"celsius": [250, 400, 550], "gas_pressure_Pa": 10, "log10_collisions_with_a_site_per_second": [4.0, 3.9, 3.9], "the_whole_molecule": {"vibrations": "estimated", "entropy_of_adsorption_J_per_mol_K_at_400_C_and_1_bar": -185, "desorption": {"log10_rate_constant_per_second": {"r²SCAN+rVV10": ["at once", "at once", "at once"], "rev-vdW-DF2": ["at once", "at once", "at once"], "optB88-vdW": [11.3, 12.7, "at once"], "HSE06-D3(BJ)": [10.8, 12.3, 13.2], "ωB97M-V": [12.3, "at once", "at once"]}}, "log10_share_of_sites_taken_if_it_did_not_react": {"r²SCAN+rVV10": [-9.3, -10.3, -10.9], "rev-vdW-DF2": [-9.8, -10.7, -11.2], "optB88-vdW": [-7.3, -8.7, -9.6], "HSE06-D3(BJ)": [-6.8, -8.4, -9.3], "ωB97M-V": [-8.4, -9.6, -10.3], "spread": [3.0, 2.3, 1.9]}}, "reactions": [{"equation": "O–H* + TiI₄ → O–TiI₃* + HI", "vibrations": "calculated and from the clean face and estimated", "over_its_transition_state_from_the_bound_molecule": {"log10_prefactor_per_second_at_400_C": 12.9, "arrhenius_activation_energy_eV_at_400_C": {"r²SCAN+rVV10": 0.74, "rev-vdW-DF2": 0.85, "optB88-vdW": 0.77, "HSE06-D3(BJ)": 0.74, "ωB97M-V": 0.72}, "log10_rate_constant_per_second": {"r²SCAN+rVV10": [5.8, 7.4, 8.4], "rev-vdW-DF2": [4.8, 6.6, 7.7], "optB88-vdW": [5.5, 7.1, 8.2], "HSE06-D3(BJ)": [5.8, 7.4, 8.4], "ωB97M-V": [6.0, 7.5, 8.5], "spread": [1.2, 0.9, 0.8]}}, "log10_reverse_rate_constant_per_second": {"r²SCAN+rVV10": [9.5, 10.0, 10.4], "rev-vdW-DF2": [9.4, 9.9, 10.3], "optB88-vdW": [9.1, 9.7, 10.1], "HSE06-D3(BJ)": [8.8, 9.5, 9.9], "ωB97M-V": [7.3, 8.3, 9.0], "spread": [2.2, 1.7, 1.4]}, "desorption_of_its_by_product": {"log10_rate_constant_per_second": {"r²SCAN+rVV10": ["at once", "at once", "at once"], "rev-vdW-DF2": ["at once", "at once", "at once"], "optB88-vdW": ["at once", "at once", "at once"], "HSE06-D3(BJ)": [12.6, 12.9, 13.1], "ωB97M-V": [12.9, "at once", "at once"]}}, "log10_chance_that_a_colliding_molecule_reacts_before_it_leaves": {"r²SCAN+rVV10": [-7.6, -6.9, -6.4], "rev-vdW-DF2": [-9.0, -8.1, -7.4], "optB88-vdW": [-5.8, -5.6, -5.3], "HSE06-D3(BJ)": [-5.0, -4.9, -4.8], "ωB97M-V": [-6.4, -6.0, -5.7], "spread": [4.0, 3.2, 2.6]}, "log10_rate_per_site_per_second_if_it_were_the_only_reaction": {"r²SCAN+rVV10": [-3.6, -3.0, -2.5], "rev-vdW-DF2": [-5.0, -4.1, -3.5], "optB88-vdW": [-1.8, -1.6, -1.4], "HSE06-D3(BJ)": [-1.0, -1.0, -0.9], "ωB97M-V": [-2.4, -2.1, -1.8], "spread": [4.0, 3.1, 2.6]}}, {"equation": "O–[C₃H₉Si]* + TiI₄ → O–TiI₃* + [C₃H₉Si]I, where the inhibitor's group is in square brackets", "vibrations": "estimated", "over_its_transition_state_from_the_bound_molecule": {"log10_prefactor_per_second_at_400_C": 12.9, "log10_rate_constant_per_second": {"r²SCAN+rVV10": [-7.3, -2.8, 0.1], "rev-vdW-DF2": [-8.4, -3.7, -0.6], "optB88-vdW": [-7.4, -2.9, 0.0], "HSE06-D3(BJ)": [-6.6, -2.2, 0.5], "ωB97M-V": [-4.4, -0.6, 1.9], "spread": [4.0, 3.1, 2.5]}}, "log10_rate_per_site_per_second_if_it_were_the_only_reaction": {"r²SCAN+rVV10": [-16.6, -13.1, -10.8], "rev-vdW-DF2": [-18.2, -14.4, -11.9], "optB88-vdW": [-14.7, -11.6, -9.6], "HSE06-D3(BJ)": [-13.4, -10.6, -8.8], "ωB97M-V": [-12.8, -10.1, -8.4], "spread": [5.4, 4.3, 3.5]}}]}}, "run_times": ["annealing of the layer with the learned potential PET-MAD and D3(BJ), 2 runs (137 to 149 atoms): 374 to 556 s each on 16 vCPUs (AMD EPYC).", "search for the precursor's poses on the layer with the learned potential PET-MAD and D3(BJ), 2 runs (142 to 154 atoms): 678 to 871 s each on 16 vCPUs (AMD EPYC).", "search for the precursor's reaction in the layer with the learned potential PET-MAD and D3(BJ), 4 runs (142 to 154 atoms): 2,353 to 3,621 s each on 16 vCPUs (AMD EPYC).", "r²SCAN+rVV10 relaxation of a molecule in the DFT code, with the learned potential PET-MAD choosing the steps, 4 runs (2 to 14 atoms): 14 to 30 s each on 8 vCPUs (AMD EPYC).", "r²SCAN+rVV10 single point of a molecule in the DFT code, with a search for lower electronic states, 4 runs (2 to 14 atoms): 30 to 66 s each on 8 vCPUs (AMD EPYC, Intel Xeon).", "r²SCAN+rVV10 relaxation, with the learned potential PET-MAD choosing the steps, 19 runs (128 to 154 atoms): 31 to 214 s each on 16 vCPUs (AMD EPYC, Intel Xeon).", "anneals by molecular dynamics, and relaxations with a learned potential, and not DFT, 6 runs (142 to 154 atoms): 150 to 160 s each on one shared H100.", "r²SCAN+rVV10 single point, with a search for lower electronic states, 16 runs (128 to 154 atoms): 89 to 379 s each on 16 vCPUs (AMD EPYC, Intel Xeon).", "r²SCAN+rVV10 search for a saddle in the DFT code, with the learned potential PET-MAD choosing the steps, 4 runs (142 to 154 atoms): 98 to 437 s each on 16 vCPUs (Intel Xeon).", "rev-vdW-DF2 single point, with a search for lower electronic states, 2 runs (137 to 149 atoms): 55 to 58 s each on 16 vCPUs (AMD EPYC).", "optB88-vdW single point, with a search for lower electronic states, 2 runs (137 to 149 atoms): 54 to 60 s each on 16 vCPUs (AMD EPYC, Intel Xeon).", "HSE06-D3(BJ) single point, with a search for lower electronic states (149 atoms): 21 s on one H200.", "ωB97M-V single point, with a search for lower electronic states (149 atoms): 29 s on one H200.", "rev-vdW-DF2 single point of a molecule in the DFT code, with a search for lower electronic states, 4 runs (2 to 14 atoms): 19 to 80 s each on 8 vCPUs (AMD EPYC, Intel Xeon).", "optB88-vdW single point of a molecule in the DFT code, with a search for lower electronic states, 4 runs (2 to 14 atoms): 20 to 87 s each on 8 vCPUs (AMD EPYC, Intel Xeon).", "HSE06-D3(BJ) single point of a molecule in the DFT code, with a search for lower electronic states (5 atoms): 34 s on 16 vCPUs (AMD EPYC).", "ωB97M-V single point of a molecule in the DFT code, with a search for lower electronic states (5 atoms): 47 s on 16 vCPUs (AMD EPYC).", "HSE06-D3(BJ) single point of a molecule in the DFT code, with a search for lower electronic states, 3 runs (2 to 14 atoms): 22 to 113 s each on 8 vCPUs (AMD EPYC, Intel Xeon).", "ωB97M-V single point of a molecule in the DFT code, with a search for lower electronic states, 3 runs (2 to 14 atoms): 65 to 212 s each on 8 vCPUs (AMD EPYC, Intel Xeon).", "rev-vdW-DF2 single points on 7 structures in the DFT code, with a search for lower electronic states, 2 runs (142 to 154 atoms): 645 to 1,398 s each on 16 vCPUs (AMD EPYC, Intel Xeon).", "optB88-vdW single points on 7 structures in the DFT code, with a search for lower electronic states, 2 runs (142 to 154 atoms): 496 to 1,440 s each on 16 vCPUs (AMD EPYC, Intel Xeon).", "HSE06-D3(BJ) single points on 7 structures in the DFT code, with a search for lower electronic states, 2 runs (142 to 154 atoms): 1,513 to 3,268 s each on 16 vCPUs (AMD EPYC, Intel Xeon).", "ωB97M-V single points on 7 structures in the DFT code, with a search for lower electronic states, 2 runs (142 to 154 atoms): 5,996 to 7,769 s each on 16 vCPUs (AMD EPYC, Intel Xeon).", "HSE06-D3(BJ) single point, with a search for lower electronic states (137 atoms): 19 s on one H100.", "ωB97M-V single point, with a search for lower electronic states (137 atoms): 30 s on one H100.", "r²SCAN+rVV10 force constants by finite differences in the DFT code, 2 runs (137 to 142 atoms): 227 to 582 s each on 16 vCPUs (AMD EPYC).", "r²SCAN+rVV10 force constants by finite differences in the DFT code (5 atoms): 92 s on 8 vCPUs (AMD EPYC)."]}